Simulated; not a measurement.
{"formula": "C12H12CuN2O8", "space_group": "P-1", "property": "orbital make-up of the electronic states", "method": {"name": "r²SCAN+rVV10, with Löwdin's projections of the states", "program": "our DFT code", "known_error": "In our tests on 61 crystals, our DFT code and VASP agreed within 0.05 eV on a centre and 1 point on a share nine times in ten, but another choice of orbitals often changes a share by 10 to 60% of itself, and typically moves a centre by 0.1 eV, or by 0.3 for an early metal's d and 0.7 for a metal's p."}, "notes": ["Our DFT code projects the states on free atoms' orbitals, made orthogonal by Löwdin's method, and our own script averages over energy, so counts and shares are approximate.", "A shell's centre is the mean energy of the middle 80% of its filled states, over all its element's atoms, and its marks are the means around their 10% and 90% points. Its count includes its share of the bonds, so a formally empty shell has one too.", "Energies are from the valence-band top, and states are counted down to −12 eV. A shell may have gaps between its marks, so its centre is a mean and needn't be a level. Weight in a distant band can pull a mark far out, and the centre too.", "The shares of the highest filled and the lowest empty state are means over any states that are degenerate with them. Those within 0.3 eV can differ, since a flatter band nearby can outweigh that state.", "The rest of the states lies in shells that aren't named, such as most elements' outer s, or in no orbital, as between the atoms. Most metals' empty p shells aren't projected on, so their neighbours' counts and shares take in part of that weight.", "The remaining notes are on the crystal's structure and ground state.", "r²SCAN binds monovalent Cu in oxides too weakly against divalent Cu and the metal, by about 0.1 eV for each Cu atom in our test against measurement. So it makes Cu₂O unstable against CuO and Cu, though the real one is stable.", "Without a U, the gap in r²SCAN+rVV10 of a compound with moments on an open d shell can be several times too narrow.", "r²SCAN+rVV10 can choose the wrong magnetic order, or give one to a crystal that really has none."], "caution": "Some of these results are doubtful; see the notes after them.", "values": {"filled_shells": {"N 2p": {"electrons_per_atom": 3.6, "centre_eV": -5.24, "lower_mark_eV": -9.9, "upper_mark_eV": -1.9}, "H 1s": {"electrons_per_atom": 0.5, "centre_eV": -6.8, "lower_mark_eV": -10.2, "upper_mark_eV": -4.0}, "Cu 3d": {"electrons_per_atom": 9.2, "centre_eV": -2.16, "lower_mark_eV": -4.5, "upper_mark_eV": -0.4}, "C 2p": {"electrons_per_atom": 2.4, "centre_eV": -5.61, "lower_mark_eV": -9.7, "upper_mark_eV": -1.7}, "O 2p": {"electrons_per_atom": 4.8, "centre_eV": -4.42, "lower_mark_eV": -8.5, "upper_mark_eV": -1.6}}, "shares_within_0.3_eV_of_the_valence_band_top_percent": {"Cu 3d": 61, "O 2p": 31, "N 2p": 3, "C 2p": 1, "the rest": 4}, "shares_within_0.3_eV_of_the_conduction_band_bottom_percent": {"Cu 3d": 62, "O 2p": 16, "N 2p": 11, "C 2p": 3, "the rest": 8}, "shares_of_the_highest_filled_state_percent": {"Cu 3d": 61, "O 2p": 31, "N 2p": 3, "C 2p": 1, "the rest": 4}, "shares_of_the_lowest_empty_state_percent": {"Cu 3d": 62, "O 2p": 16, "N 2p": 10, "C 2p": 3, "H 1s": 1, "the rest": 8}, "other_spins_edge_below_the_valence_band_top_eV": 0.34, "other_spins_edge_above_the_conduction_band_bottom_eV": 0.67, "top_and_bottom_have_opposite_spins": false}, "structure": {"cell": {"a": 5.96, "b": 7.016, "c": 8.397, "alpha": 100.79, "beta": 91.75, "gamma": 111.92}, "sites": [["N", "2i", 0.0187, 0.1179, 0.8019], ["H", "2i", 0.1005, 0.4219, 0.1481], ["H", "2i", 0.1691, 0.6732, 0.9147], ["H", "2i", 0.1532, 0.3976, 0.4428], ["H", "2i", 0.2658, 0.8372, 0.5312], ["H", "2i", 0.399, 0.0965, 0.2007], ["H", "2i", 0.4948, 0.448, 0.6564], ["Cu", "1a", 0, 0, 0], ["C", "2i", 0.1156, 0.8088, 0.442], ["C", "2i", 0.1193, 0.3204, 0.545], ["C", "2i", 0.1605, 0.9105, 0.3106], ["C", "2i", 0.2493, 0.2442, 0.7873], ["C", "2i", 0.3075, 0.3481, 0.6614], ["C", "2i", 0.4353, 0.2617, 0.919], ["O", "2i", 0.0506, 0.6921, 0.8426], ["O", "2i", 0.3506, 0.1561, 0.0284], ["O", "2i", 0.3465, 0.6297, 0.08], ["O", "2i", 0.3861, 0.0399, 0.3014]], "relaxed_in": "r²SCAN+rVV10", "starting_structure": "a measured one from the Crystallography Open Database"}, "ground_state": {"method": "r²SCAN+rVV10", "program": "our DFT code", "energy_above_hull_meV_per_atom": 163, "magnetic_order": "ferromagnetic", "kind_of_order_is_decided_in_this_method": false}, "notes_on_the_results": {"notes": ["What a shell has below the lowest energy that is counted, as in the 2s bands of N, O and F, is left out, so its count can be short. That limit may run through a band here, so the marks and centres of H 1s may depend on it.", "The remaining notes are on the crystal's structure and ground state.", "Its volume ends 7% smaller than in the measured structure from which it began. The calculation leaves out thermal and zero-point expansion.", "The magnetic order is undecided, since the lowest states are too close to rank with confidence."]}, "run_times": {"this_property": ["Our DFT code, r²SCAN+rVV10 single point with density of states (35 atoms, 60 k-points, 630-point k-mesh for the density of states, spin-polarised): 2.0 min on 16 vCPUs (AMD EPYC)."]}}